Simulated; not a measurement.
{"formula": "Ag2MoO4", "space_group": "Cm", "property": "effective masses", "method": {"name": "r²SCAN without spin–orbit coupling or phonons, as the bare bands' conductivity masses, averaged over each edge's carriers at 300 K", "program": "The DFT code and BoltzTraP2 26.3.1", "known_error": "We have no test on bands as narrow as its holes', whose masses depend strongly on the functional, and whose real carriers often hop as small polarons, while in our tests the electrons' masses of 12 semiconductors were 8% off HSE06's."}, "notes": ["A carrier's mass is the harmonic mean over directions.", "The distance to the next band is the least at one k-point, among the states within 0.1 eV of the edge.", "Coordinates of k are in the reciprocal axes of the conventional cell.", "The remaining notes are on the crystal's structure and ground state.", "r²SCAN puts Cu's and Ag's filled d levels too high, so such a compound's gap is typically 0.8 to 1.5 eV too narrow, and can close."], "structure": {"cell": {"a": 5.612, "b": 9.309, "c": 3.966, "beta": 105.6}, "sites": [["Ag", "4b", 0, 0.1857, 0], ["Mo", "2a", 0.4608, 0, 0.4516], ["O", "2a", 0.1295, 0, 0.3884], ["O", "2a", 0.4673, 0, 0.0074], ["O", "4b", 0.1163, 0.3314, 0.5834]], "relaxed_in": "r²SCAN", "starting_structure": "a calculated one from the Alexandria database"}, "values": {"electron_mass_mₑ": 0.92, "electron_masses_by_direction_mₑ": {"at 14° from the normal to the ab plane": 0.64, "along b": 1.1, "at 14° from a": 1.3}, "electron_density_of_states_mass_mₑ": 0.97, "effective_density_of_conduction_states_at_300_K_per_cm3": 2.4e+19, "conduction_bottom_at": "Γ", "distance_to_the_next_conduction_band_eV": 0.81, "hole_mass_mₑ": 3.7, "hole_masses_by_direction_mₑ": {"at 21° from [101]": 1.8, "along b": 6.1, "along [10−1]": 9.7}, "hole_density_of_states_mass_mₑ": 6.9, "effective_density_of_valence_states_at_300_K_per_cm3": 4.6e+20, "valence_top_at": "near k = (0.77, 0, −0.35)", "distance_to_the_next_valence_band_eV": 0.12}, "ground_state": {"method": "r²SCAN", "program": "dft", "energy_above_hull_meV_per_atom": 52, "magnetic_order": "none"}, "notes_on_the_results": {"notes": ["The remaining notes are on the crystal's structure and ground state.", "The crystal lies 52 meV per atom above another structure of this formula, a measured one (COD 7222296) in space group Fd-3m."]}, "run_times": {"this_property": ["r²SCAN single point with band energies, 4 runs (7 atoms, 96 k-points): from 8 s (bands at 1 k-point) to 32 s (bands at 291 k-points) on 4 vCPUs (AMD EPYC), summing to 74 s.", "r²SCAN single point with band energies, 2 runs (7 atoms, 96 k-points, bands at 320 k-points): 8 to 12 s each on 16 vCPUs (AMD EPYC).", "BoltzTraP2, band interpolation and Boltzmann transport (7 atoms, 3 bands, 686 irreducible k-points): 11 s on 4 vCPUs (AMD EPYC).", "Together these used 11 vCPU-minutes."]}}